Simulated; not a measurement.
{"formula": "La2AgZn3Ga4", "space_group": "P-4m2", "property": "relaxed structure and formation energy", "method": {"name": "r²SCAN", "program": "dft", "known_error": "On alloys and other crystals with few anions or none in our tests, it missed measured formation enthalpies by 0.05 eV per atom and volumes by 1.5% on average. Its competing phases and elements may have used any of our builds. Put on one zero, their energies agreed within 0.13 meV per atom in nine of ten, but about one magnetic run in fifty ended in another state."}, "notes": ["A learned potential took the relaxation's first steps, and DFT finished it. No distortion of lower symmetry was looked for, except any that an order of spins or orbitals brings, so the crystal may be unstable against one.", "The hull is built from a list of measured and predicted phases of these elements, in the same method. Most of those were relaxed by a learned potential and then loosely by DFT, which in a few left the potential's cell as it was.", "In our tests the cohesive energies of 22 transition metals missed by 0.4 eV per atom on average, and a compound carries its elements' errors in proportion.", "The states at the Fermi level are averaged over about 0.1 eV.", "A label such as Zn1 counts that element's sites, in the structure's order.", "The formation energy is relative to double hcp La, fcc Ag, hcp Zn and α-Ga.", "Our list of phases has no other structure of this formula, so none was compared."], "values": {"formation_energy_eV_per_atom": -0.537, "energy_above_hull_meV_per_atom": 28, "cohesive_energy_eV_per_atom": 3.19, "band_gap_eV": 0.0, "states_at_fermi_level_per_eV_per_atom": 0.34, "unenhanced_sommerfeld_coefficient_mJ_per_K2_per_mol_of_atoms": 0.8, "density_g_per_cm3": 7.18, "volume_Å3_per_atom": 19.91, "magnetic_order": "none", "dimensions_of_bonding": 3, "is_polar": false, "nearest_neighbours_Å": {"Zn–Ga": 2.47, "Ag–Ga": 2.6, "La–Zn": 3.3}, "neighbours": {"La": "6 Zn (4 at 3.30 and 2 at 3.46 Å), 8 Ga (4 at 3.32 and 4 at 3.38 Å) and 2 Ag at 3.46 Å", "Ag": "4 Ga at 2.60 Å, 4 Zn at 3.07 Å and 4 La at 3.46 Å [distorted cuboctahedron]", "Zn1": "4 Ga at 2.60 Å, 4 Ag at 3.07 Å and 4 La at 3.46 Å [distorted cuboctahedron]", "Zn2": "5 Ga (1 at 2.47 and 4 at 2.57 Å) and 4 La at 3.30 Å", "Ga1 and Ga2": "4 Zn at 2.57 Å, 4 Ga at 3.07 Å and 4 La at 3.38 Å [distorted cuboctahedron]", "Ga3": "3 Zn (1 at 2.47 and 2 at 2.60 Å), 2 Ag at 2.60 Å and 4 La at 3.32 Å"}, "lowest_mixture_of_other_formulas": [{"formula": "LaZn2Ga2", "space_group": "I4/mmm", "share_of_atoms": 0.75, "formation_energy_eV_per_atom": -0.59, "structure_is_from": "Alexandria"}, {"formula": "LaGa2", "space_group": "P6/mmm", "share_of_atoms": 0.15, "formation_energy_eV_per_atom": -0.819, "structure_is_from": "the Materials Project"}, {"formula": "Ag", "share_of_atoms": 0.1}], "energy_above_that_mixture_meV_per_atom": 28}, "structure": {"cell": {"a": 4.341, "c": 10.567}, "sites": [["La", "2g", 0, 0.5, 0.2547], ["Ag", "1a", 0, 0, 0], ["Zn", "1b", 0.5, 0.5, 0], ["Zn", "2g", 0, 0.5, 0.631], ["Ga", "1c", 0.5, 0.5, 0.5], ["Ga", "1d", 0, 0, 0.5], ["Ga", "2g", 0, 0.5, 0.865]], "relaxed_in": "r²SCAN", "before_relaxation": {"source": "a calculated one from the Alexandria database", "space_group": "P-4m2", "cell": {"a": 4.363, "c": 10.693}, "sites": [["La", "2g", 0, 0.5, 0.2541], ["Ag", "1a", 0, 0, 0], ["Zn", "1b", 0.5, 0.5, 0], ["Zn", "2g", 0, 0.5, 0.6321], ["Ga", "1c", 0.5, 0.5, 0.5], ["Ga", "1d", 0, 0, 0.5], ["Ga", "2g", 0, 0.5, 0.8642]]}}, "notes_on_the_results": {"notes": ["No lower state came from starting with parallel or opposed spins."]}, "run_times": {"relaxation_and_ground_state": ["The learned potential PET-MAD, first guess at the structure, which DFT may not use (10 atoms): 10 s on 4 vCPUs (AMD EPYC).", "r²SCAN single point, 8 runs (10 atoms): from 10 s (196 k-points, light settings) to 27 s (432 k-points) on 4 vCPUs (AMD EPYC), summing to 2.9 min.", "r²SCAN single point, 4 runs (20 atoms, spin-polarised, light settings): from 18 s (98 k-points) to 30 s (96 k-points) on 16 vCPUs (AMD EPYC), summing to 89 s.", "r²SCAN relaxation, 2 runs (10 atoms): 13 s (196 k-points, 6 steps) and 29 s (432 k-points, 5 steps) on 16 vCPUs.", "r²SCAN single point with band energies (10 atoms, 256 k-points, bands at 115 k-points): 12 s on 16 vCPUs (AMD EPYC).", "Together these used 50 vCPU-minutes."]}}